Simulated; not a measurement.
{"formula": "PdSe", "space_group": "P4_2/mbc", "property": "a calculation that gave no result", "of": "relaxed structure and ground state", "method": {"name": "HSE06", "program": "VASP 6.6.1", "in_general": "The crystal is relaxed with density functional theory in VASP, a plane-wave PAW code, using HSE06, a hybrid functional with a quarter of exact exchange at short range, with spin. DFT starts from a learned potential's guess (PET-MAD or PET-OMat) where that lies near the starting structure, and from the starting structure too where the guess goes far. A few collinear magnetic orders are tried wherever a moment survives, and the relaxation keeps the starting symmetry unless such an order lowers it. All this is at 0 K, for perfectly ordered crystals, without zero-point energy, spin–orbit coupling, a Hubbard U or long-range dispersion forces. VASP gives the energies, forces and stresses, and our own optimiser moves the atoms and the cell, with the stress corrected for the finite cutoff."}, "notes": ["Its times may leave out other runs that it had begun."], "structure": {"relaxed_in": null, "starting_structure": "a measured one from the Crystallography Open Database", "before_relaxation": {"space_group": "P4_2/mbc", "cell": {"a": 11.565, "c": 6.998}, "sites": [["Pd", "8g", 0.1126, 0.6126, 0.25], ["Pd", "8h", 0.0451, 0.1307, 0], ["Pd", "8h", 0.2318, 0.3578, 0], ["Se", "8g", 0.4033, 0.9033, 0.25], ["Se", "16i", 0.1101, 0.823, 0.2248]]}}, "notes_on_the_results": {"notes": ["The cell is over our size limit for HSE06 in VASP, which counts its volume, electrons and k-points."]}, "run_times": {"this_calculation": ["The learned potential PET-MAD, first guess at the structure, which DFT may not use (48 atoms): 14 s on 4 vCPUs (AMD EPYC).", "VASP, r²SCAN single point, 3 runs (48 atoms): from 14 min (24 k-points) to 34 min (32 k-points) on 16 vCPUs, summing to 67 min.", "The learned potential PET-OMat, finite-difference Hessian to precondition DFT's relaxation (48 atoms): 13 s on 4 vCPUs (Intel Xeon).", "VASP, r²SCAN relaxation (48 atoms, 12 k-points, 7 steps): 61 min on 16 vCPUs (AMD EPYC).", "Together these used 34 vCPU-hours."]}}